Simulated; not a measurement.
{"series": "Scattering at the faces of Ir (fcc), with one adsorbed Si in the cell", "what_changes": "the face", "about": "These values are gathered from the members' own records, and the series may have further members that aren't given here. A pair of members is compared in the methods that have both. The methods disagree on it if two put it in opposite orders, each by more than any stated margin, and it's otherwise too close to tell if one is within that margin. Signs are counted likewise. A percentage is null where the mean size is within the margin. Agreement between methods doesn't show that they're right.", "quantities": [{"quantity": "the defect's cross-section, in Å²", "methods_and_checks": ["Plane-wave PAW DFT in the DFT code gave the probabilities with which the face reflects each Bloch state at the Fermi level of a half-infinite crystal into each other one. Boltzmann's equation then gave what that costs a current along the face, with the crystal's own band velocities and one mean free path for all states. Nothing is fitted. Structures were relaxed in r²SCAN (with rVV10 under a sheet), in cells about 1 nm wide, but for steps and ordered layers. A learned potential first relaxed any defects and roughness, and annealed or melted any cover that was laid at random, which may have ordered. All methods share those structures. Faces and their endings were chosen by their geometry, and not by their energies. drift_lost is 0 for a face that keeps every electron's velocity along it, and 1 for a diffuse one, and it passes 1 where electrons are turned back. One minus it is the specularity that gives a thick film the same resistivity under Fuchs' boundary condition on this crystal's own Fermi surface. That isn't the one that the free-electron formula would fit, nor the share that keeps its wavevector. The added resistivity times the thickness is for one such face on a film that is much thicker than the mean free path, and doesn't depend on that path. Both are means over the current's directions in the face, unless one is named. A point defect's cross-section is the rise in drift_lost over the flat bare face's, times the area for each defect. The atoms are frozen. Left out are roughness on scales beyond the cell, any conduction by surface states or by a covering layer itself, collisions while an electron lingers at the face, and a thin film's own quantised bands. This method missed its lab check. The main method differed from 14 measured rises in resistivity of thin single-crystal films, of 6 elemental metals, by a factor of 1.8 on average (all too low), with a guessed roughness or cover and the other face diffuse. In the one magnet it was over fourfold too low. It differed from 12 measured effects of covering or roughening a face by a factor of 2.0 on average, and on differences between one metal's covers did hardly better than predicting none. Nearly all of those measurements are from one laboratory. No compound has a firm check. Earlier calculations of scattering at faces missed too. For adsorbates in eight small cells, a cutoff of 570 eV, a thicker slab and a denser self-consistent mesh each moved drift_lost by at most 1.5%, four times the summed k-points by at most 3% (but one bare face's by 7%), and a deeper and finer relaxation by at most 6%. Cells 1.5 times as wide moved it by at most 3% for four rough faces and by +13% for an oxidised one, and raised four lone adsorbates' cross-sections by 0 to 23%. A smearing of 0.2 eV can itself change a face's reflections. Quantum wave packets, in tight-binding models fitted to DFT, were run on wide unrelaxed films 4 to 10 nm thick, with a lifetime of 15 fs. Their rise over the bulk's resistivity was the following multiple of this model's for the same finite film: 1.07 to 1.4 for rough Cu(111) and Cu(100), 1.4 to 1.6 for rough Rh(111), 1.6 to 2.4 for rough Mo(100), 0.8 to 0.9 for flat Cu(111), 1.2 to 1.3 for flat Rh(111), and 1.6 to 1.9 for flat Mo(100). On flat Cu(100) they gave a rise of 2 to 4%, where this model gives under 0.5%."], "members": [{"member": "Ir(111)", "note": "It has one in each 102 Å².", "r²SCAN": 18.2, "PBEsol": 16.5, "LAK": 20.3, "PBEsol+SOC": 17.4}, {"member": "Ir(100)", "note": "It has one in each 118 Å².", "r²SCAN": 18.0, "PBEsol": 18.3, "LAK": 17.2, "PBEsol+SOC": 20.3}], "agreement": {"margin": 1.5, "all methods": {"on_each_member's_sign": {"agree": 2, "disagree": 0}, "on_each_pair's_order": {"agree": 0, "disagree": 1}}, "PBEsol against r²SCAN": {"on_each_member's_sign": {"agree": 2, "disagree": 0}, "on_each_pair's_order": {"agree": 0, "disagree": 0, "too_close_to_tell": 1}, "mean_difference": -0.7, "mean_absolute_difference_as_percent_of_the_mean_size": 5.5, "mean_absolute_difference_in_changes_between_members_as_percent_of_their_mean_size": null}, "LAK against r²SCAN": {"on_each_member's_sign": {"agree": 2, "disagree": 0}, "on_each_pair's_order": {"agree": 0, "disagree": 0, "too_close_to_tell": 1}, "mean_difference": 0.65, "mean_absolute_difference_as_percent_of_the_mean_size": 8.0, "mean_absolute_difference_in_changes_between_members_as_percent_of_their_mean_size": null}, "PBEsol+SOC against r²SCAN": {"on_each_member's_sign": {"agree": 2, "disagree": 0}, "on_each_pair's_order": {"agree": 0, "disagree": 0, "too_close_to_tell": 1}, "mean_difference": 0.75, "mean_absolute_difference_as_percent_of_the_mean_size": 8.6, "mean_absolute_difference_in_changes_between_members_as_percent_of_their_mean_size": null}}}, {"quantity": "the rise in resistivity times thickness for one defect on each nm², in µΩ cm nm", "methods_and_checks": ["Plane-wave PAW DFT in the DFT code gave the probabilities with which the face reflects each Bloch state at the Fermi level of a half-infinite crystal into each other one. Boltzmann's equation then gave what that costs a current along the face, with the crystal's own band velocities and one mean free path for all states. Nothing is fitted. Structures were relaxed in r²SCAN (with rVV10 under a sheet), in cells about 1 nm wide, but for steps and ordered layers. A learned potential first relaxed any defects and roughness, and annealed or melted any cover that was laid at random, which may have ordered. All methods share those structures. Faces and their endings were chosen by their geometry, and not by their energies. drift_lost is 0 for a face that keeps every electron's velocity along it, and 1 for a diffuse one, and it passes 1 where electrons are turned back. One minus it is the specularity that gives a thick film the same resistivity under Fuchs' boundary condition on this crystal's own Fermi surface. That isn't the one that the free-electron formula would fit, nor the share that keeps its wavevector. The added resistivity times the thickness is for one such face on a film that is much thicker than the mean free path, and doesn't depend on that path. Both are means over the current's directions in the face, unless one is named. A point defect's cross-section is the rise in drift_lost over the flat bare face's, times the area for each defect. The atoms are frozen. Left out are roughness on scales beyond the cell, any conduction by surface states or by a covering layer itself, collisions while an electron lingers at the face, and a thin film's own quantised bands. This method missed its lab check. The main method differed from 14 measured rises in resistivity of thin single-crystal films, of 6 elemental metals, by a factor of 1.8 on average (all too low), with a guessed roughness or cover and the other face diffuse. In the one magnet it was over fourfold too low. It differed from 12 measured effects of covering or roughening a face by a factor of 2.0 on average, and on differences between one metal's covers did hardly better than predicting none. Nearly all of those measurements are from one laboratory. No compound has a firm check. Earlier calculations of scattering at faces missed too. For adsorbates in eight small cells, a cutoff of 570 eV, a thicker slab and a denser self-consistent mesh each moved drift_lost by at most 1.5%, four times the summed k-points by at most 3% (but one bare face's by 7%), and a deeper and finer relaxation by at most 6%. Cells 1.5 times as wide moved it by at most 3% for four rough faces and by +13% for an oxidised one, and raised four lone adsorbates' cross-sections by 0 to 23%. A smearing of 0.2 eV can itself change a face's reflections. Quantum wave packets, in tight-binding models fitted to DFT, were run on wide unrelaxed films 4 to 10 nm thick, with a lifetime of 15 fs. Their rise over the bulk's resistivity was the following multiple of this model's for the same finite film: 1.07 to 1.4 for rough Cu(111) and Cu(100), 1.4 to 1.6 for rough Rh(111), 1.6 to 2.4 for rough Mo(100), 0.8 to 0.9 for flat Cu(111), 1.2 to 1.3 for flat Rh(111), and 1.6 to 1.9 for flat Mo(100). On flat Cu(100) they gave a rise of 2 to 4%, where this model gives under 0.5%."], "members": [{"member": "Ir(111)", "note": "It has one in each 102 Å².", "r²SCAN": 1.07, "PBEsol": 0.97, "LAK": 1.2, "PBEsol+SOC": 1.08}, {"member": "Ir(100)", "note": "It has one in each 118 Å².", "r²SCAN": 1.33, "PBEsol": 1.34, "LAK": 1.29, "PBEsol+SOC": 1.56}], "agreement": {"margin": 0.2, "all methods": {"on_each_member's_sign": {"agree": 2, "disagree": 0}, "on_each_pair's_order": {"agree": 0, "disagree": 0, "too_close_to_tell": 1}}, "PBEsol against r²SCAN": {"on_each_member's_sign": {"agree": 2, "disagree": 0}, "on_each_pair's_order": {"agree": 1, "disagree": 0}, "mean_difference": -0.045, "mean_absolute_difference_as_percent_of_the_mean_size": 4.6, "mean_absolute_difference_in_changes_between_members_as_percent_of_their_mean_size": 42.3}, "LAK against r²SCAN": {"on_each_member's_sign": {"agree": 2, "disagree": 0}, "on_each_pair's_order": {"agree": 0, "disagree": 0, "too_close_to_tell": 1}, "mean_difference": 0.045, "mean_absolute_difference_as_percent_of_the_mean_size": 7.1, "mean_absolute_difference_in_changes_between_members_as_percent_of_their_mean_size": 65.4}, "PBEsol+SOC against r²SCAN": {"on_each_member's_sign": {"agree": 2, "disagree": 0}, "on_each_pair's_order": {"agree": 1, "disagree": 0}, "mean_difference": 0.12, "mean_absolute_difference_as_percent_of_the_mean_size": 10.0, "mean_absolute_difference_in_changes_between_members_as_percent_of_their_mean_size": 84.6}}}]}